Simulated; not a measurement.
{"formula": "Li6CdIn", "space_group": "Amm2", "property": "optical response and colour of a metal", "method": {"name": "r²SCAN", "program": "dft", "known_error": "In our tests on 21 metals, its reflectance near 633 nm missed the measured one by 4 percentage points in the median, but by 19 to 28 in copper, TiN and AuAl₂, and in an earlier test by 38 in VN."}, "notes": ["The spectrum is that of independent particles, without local fields or spin–orbit coupling. The free electrons' damping isn't calculated, but taken as 0.1 eV. The transitions between bands are smeared by 0.1 eV, and their lifetimes, which would smooth peaks and dips, are left out.", "A reflectance is a flat surface's at normal incidence, and the colour is that of its mirror reflection in daylight. They and ε are means over polarisations. The film is free-standing and has that mean ε, and the sunlight is AM1.5G. The sphere is far smaller than the wavelength, and a value for a range is a mean over photon energy. The dip is the lowest clear local minimum from 390 to 750 nm, and its place is only rough.", "The lowest plasmon is taken as the first energy at which ε₁ rises through zero with an ε₂ under 2, or under 5 if that zero is sharp. The strongest peak of energy loss can lie far higher. Over 8 eV ε₁ often grazes zero, so the plasmon can be many eV wide, and another zero could have counted. Its energy hasn't been tested against measurement."], "values": {"unscreened_plasma_energy_of_free_electrons_eV": 4.72, "least_unscreened_plasma_energy_over_polarisations_eV": 4.03, "polarisation_of_plasmon_and_onset": "along a", "lowest_plasmon_eV": 9.84, "interband_onset_eV": null, "reflectance_percent": {"450 nm": 66, "550 nm": 66, "633 nm": 67, "650 nm": 67}, "permittivity_at_633_nm": {"ε1": -10, "ε2": 13}, "dip_in_reflectance": {"wavelength_nm": 520, "reflectance_percent": 62}, "interband_ε2": {"0.5 eV": 73, "0.75 eV": 40, "1 eV": 44, "1.25 eV": 26, "1.5 eV": 14, "2 eV": 12, "3 eV": 5.4, "5 eV": 3.0}, "plasmonic_quality_−ε1/ε2_at_633_nm": 0.82, "colour_CIELAB": {"L*": 85, "a*": 3, "b*": 0, "C*": 3}, "sunlight_absorbed_by_an_opaque_piece_percent": 27, "daylight_through_a_10_nm_film_percent": 35, "width_of_hyperbolic_range_eV": 0.0, "absorption_of_a_small_sphere_in_water_um2_per_um3": {"400 to 700 nm": 24, "700 to 1350 nm": 4.2}, "mean_interband_ε2_from_800_to_2500_nm": 37}, "structure": {"cell": {"a": 4.724, "b": 6.534, "c": 9.474}, "sites": [["Li", "2a", 0, 0, 0], ["Li", "2b", 0.5, 0, 0.3071], ["Li", "4d", 0, 0.2386, 0.2776], ["Li", "4e", 0.5, 0.2428, 0.0381], ["Cd", "2a", 0, 0, 0.5406], ["In", "2b", 0.5, 0, 0.7801]], "relaxed_in": "r²SCAN", "starting_structure": "a calculated one from the Alexandria database"}, "ground_state": {"method": "r²SCAN", "program": "dft", "energy_above_hull_meV_per_atom": 13, "magnetic_order": "none"}, "notes_on_the_results": {"notes": ["The free electrons' plasma energy is 4.72 eV (5.3 along a, 4.8 along b and 4.0 along c). The plasmon is given for light polarised along a, where the crystal conducts best. With the transitions between bands, the lowest plasmon lies at 9.84 eV, where that polarisation's ε₁ rises through zero and ε₂, with the free electrons' part, is 0.44.", "Up to 8 eV, the mean ε₂ of the transitions between bands has a local peak of 3.4 at 4.4 eV. For light polarised along a, the ε₂ of the transitions between bands is already over 1 at 0.3 eV, the lowest energy that is looked at, so no onset is given. A clear window, in which it stays under 1 just above the plasmon, is looked for only where the plasmon lies under 5 eV.", "At 633 nm, depending on the polarisation, it reflects 66% along a, 68% along b and 68% along c, a contrast of 2 points.", "Between 0.5 and 5 eV, a small sphere of it in water absorbs with its most prominent peak at 3.88 eV, where its cross-section for each volume is 163 μm² per μm³ and ε is −3.6 + 1.9i for the polarisation that absorbs most. The sphere's plasmon needs ε₁ near −3.5 and a small ε₂.", "From 0.79 eV to 0.99 eV, ε₁ is negative for one polarisation and positive for another. But to count as hyperbolic it has to be larger in size than ε₂ in both, and no such range is 0.05 eV wide. Within that stretch it comes nearest at 0.88 eV, where ε is −36 + 33i along a, −47 + 33i along b and 13 + 51i along c."]}, "run_times": {"this_property": ["r²SCAN single point with independent-particle optics (8 atoms, 420 k-points, 210-point k-mesh for the optics, 71 bands, k·p interpolation between the k-points): 77 s on 4 vCPUs (Intel Xeon)."]}}